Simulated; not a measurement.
{"formula": "CsUNbO6", "space_group": "P2_1/c", "property": "spin–orbit splittings at the band edges", "method": {"name": "r²SCAN with spin–orbit coupling", "program": "dft", "known_error": "In our tests on 11 semiconductors with no atom heavier than tellurium, r²SCAN's split-off energies were typically 5% under the measured ones (in Carrier and Wei, arXiv:cond-mat/0403409), while its gaps are usually too narrow, and its spin splittings have had only one test against measurement (Sakano et al., arXiv:1205.3005)."}, "notes": ["The bands, and so the gap, were made self-consistent with spin–orbit coupling, with no atom moved.", "The crystal has an inversion, which with time reversal keeps every level twofold, so no band's spins are split.", "Coordinates of k are in the reciprocal axes of the conventional cell.", "The remaining notes are on the crystal's structure and ground state.", "Where empty 5f levels set the gap, that in r²SCAN can be far narrower than a hybrid functional's, and we haven't tested it against measurement.", "With spin–orbit coupling a gap in r²SCAN is usually too narrow, so it needn't be nearer the real one than the gap without."], "caution": "The crystal's structure or ground state is in some doubt; see the notes after the results.", "values": {"r²SCAN_gap_without_the_coupling_eV": 2.67, "r²SCAN_gap_with_the_coupling_eV": 2.16, "valence_top_at": "Γ", "conduction_bottom_at": "zone-boundary point k = (0.5, 0, 0)", "valence_spin_splitting_meV": 0, "valence_spin_splitting_coefficient_α_eV_Å": 0, "conduction_spin_splitting_meV": 0, "conduction_spin_splitting_coefficient_α_eV_Å": 0}, "structure": {"cell": {"a": 7.577, "b": 8.729, "c": 10.703, "beta": 104.61}, "sites": [["Cs", "4e", 0.0384, 0.2262, 0.3585], ["U", "4e", 0.4872, 0.0177, 0.1784], ["Nb", "4e", 0.3865, 0.6504, 0.9444], ["O", "4e", 0.1515, 0.6329, 0.9288], ["O", "4e", 0.2469, 0.0604, 0.1262], ["O", "4e", 0.2723, 0.0222, 0.7676], ["O", "4e", 0.425, 0.7126, 0.7795], ["O", "4e", 0.4655, 0.0585, 0.3895], ["O", "4e", 0.4646, 0.6473, 0.5052]], "relaxed_in": "r²SCAN", "starting_structure": "a measured one from the Crystallography Open Database"}, "ground_state": {"method": "r²SCAN", "program": "dft", "energy_above_hull_meV_per_atom": 0, "magnetic_order": "none"}, "notes_on_the_results": {"notes": ["Without the coupling, the conduction edge at the zone-boundary point k = (0.5, 0, 0) has three levels within 52 meV. With it, the second pair of levels there lies 134 meV higher than the first, and the third 174 meV higher. The closest fit to one threefold level has a split-off energy of 149 meV. That doesn't count as a value, since they may be unrelated f levels of U.", "Without the coupling, the valence edge isn't a threefold level that lies clear of the other bands, so it gets no split-off energy.", "The remaining notes are on the crystal's structure and ground state.", "The ground state's band edges weren't searched for again with spin–orbit coupling, so its gap with that may be too wide."]}, "run_times": {"this_property": ["r²SCAN+SOC single point with band energies (36 atoms, 18 k-points, with a search for the band edges over many further k-points): 37 s on 16 vCPUs (AMD EPYC)."]}}